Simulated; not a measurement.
{"formula": "SbI3", "space_group": "R-3", "property": "relaxed structure and ground state", "method": {"name": "OFR2", "program": "VASP 6.6.1", "in_general": "The crystal is relaxed with density functional theory in VASP, a plane-wave PAW code, using OFR2, a meta-GGA functional that takes the density's Laplacian in place of the orbitals' kinetic energy, with spin. DFT starts from a learned potential's guess (PET-MAD or PET-OMat) where that lies near the starting structure, and from the starting structure too where the guess goes far. A few collinear magnetic orders are tried wherever a moment survives, and the relaxation keeps the starting symmetry unless such an order lowers it. All this is at 0 K, for perfectly ordered crystals, without zero-point energy, spin–orbit coupling, a Hubbard U or long-range dispersion forces. VASP gives the energies, forces and stresses, and our own optimiser moves the atoms and the cell, with the stress corrected for the finite cutoff. In our tests 14 of 17 magnets with up to four atoms gave a result, for 4 to 38 core-hours each, and most larger ones hadn't after three hours on 16 CPUs. Its stress missed its energy's slope by enough to move the volumes of elemental H, Mn and Fe by 4 to 5%, and its forces on Zr were noisy by up to 0.08 eV/Å. Two elements that it doesn't take here converged in it to energies that seem too low by over 0.1 eV per atom, and a compound could do the same.", "caveats": ["Spin–orbit coupling, which is left out, may narrow this gap. In our tests on 207 iodides, pooled over methods from PBE and r²SCAN to hybrids and G₀W₀, it took 0.2 eV off the gap in the median, and up to 0.5.", "In our tests this functional took one or more elements, which it isn't run on, to energies that seem too low by over 0.1 eV per atom. A compound could do the same."]}, "structure": {"cell": {"a": 7.417, "c": 20.79}, "sites": [["Sb", "6c", 0, 0, 0.1676], ["I", "18f", 0.009, 0.3361, 0.9183]], "relaxed_in": "OFR2", "starting_structure": "a measured one from the Crystallography Open Database", "before_relaxation": {"space_group": "R-3", "cell": {"a": 7.48, "c": 20.9}, "sites": [["Sb", "6c", 0, 0, 0.182], ["I", "18f", 0.002, 0.3415, 0.9195]]}}, "values": {"volume_Å3_per_atom": 41.27, "density_g_per_cm3": 5.05, "formation_energy_eV_per_atom": -0.343, "band_gap_eV": 2.13, "least_direct_gap_eV": 2.13, "magnetic_order": "none"}, "measured": ["Measured at an unlisted temperature: a = 7.480 Å and c = 20.900 Å (Zeitschrift für Kristallographie 123, 67, 1966; COD 8104286). The relaxed volume is 2.2% smaller. In the measured cell, the relaxed fractional coordinates put the farthest atom 0.30 Å from its measured place."], "notes_on_the_results": {"notes": ["Relaxed SbI₃: space group R-3, 8 atoms in the primitive cell, 41.27 Å³ per atom, 5.05 g/cm³", "Neighbours: Sb has 6 I (3 at 2.99 and 3 at 3.04 Å) [SbI₆ octahedron]. I has 2 Sb at 2.99 and 3.04 Å (90° apart).", "The strongest bonds, judged by their lengths, form layers, and the shortest contact between those is I–I at 4.19 Å.", "DFT ends in this structure from the starting structure.", "Formation energy: −0.343 eV per atom, from rhombohedral Sb (space group R-3m) and solid I₂ (space group Cmce).", "Magnetism: no moments survive from a start with parallel spins.", "Band gap (OFR2): 2.13 eV, direct, at a point near k = (0, 0, 1.25). Spin–orbit coupling, which is left out, may narrow this gap. In our tests on 207 iodides, pooled over methods from PBE and r²SCAN to hybrids and G₀W₀, it took 0.2 eV off the gap in the median, and up to 0.5. Here k is in the reciprocal axes of the conventional cell."]}, "run_times": {"this_calculation": ["VASP, OFR2 single point, 2 runs (8 atoms, 16 k-points, spin-polarised, light settings): 1.7 to 1.8 min each on 4 vCPUs (AMD EPYC).", "The learned potential PET-OMat, finite-difference Hessian to precondition DFT's relaxation, 4 runs (8 atoms): 10 to 13 s each on 4 vCPUs, summing to 47 s.", "VASP, OFR2 relaxation, with its SCF unconverged, 2 runs (8 atoms, 16 k-points): 13 to 38 min each on 16 vCPUs (AMD EPYC).", "VASP, check of an input that wasn't run, unfinished: 3 s on 16 vCPUs (AMD EPYC).", "VASP, OFR2 relaxation, 3 runs (8 atoms): from 13 min (16 k-points, 8 steps) to 41 min (16 k-points, 9 steps) on 16 vCPUs (AMD EPYC), summing to 68 min.", "VASP, OFR2 single point with band energies, 2 runs (8 atoms, 3×3×3 k-mesh): 2.6 min (bands at 27 k-points) and 5.8 min (bands at 99 k-points) on 16 vCPUs (AMD EPYC).", "Together these used 34 vCPU-hours."]}}